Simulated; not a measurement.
{"fragment": "MoF", "formula": "MoF", "covered_by": "F*, 6 in the cell, or 5.4 a nm²", "face": "Mo(321)", "about": "Part of a network of reactions for the thermal atomic layer deposition of Mo on itself. The slab was cut from the crystal at rev-vdW-DF2's lattice (a = 3.149 Å), and is 8.2 Å thick, with its lowest 45% of atoms held. It has narrow (110) terraces, between close-packed steps. In rev-vdW-DF2's tests of this slab with Cl, CO and an adatom, a finer k-mesh than the energies' moved an energy of adsorption by up to 0.02 eV (0.9%), a wider cell (where the site was the same) by 0.010 eV (0.5%), and more held layers by 0.007 eV (0.4%), where the percentages are of those energies' mean size.", "method": "Plane-wave PAW DFT in our DFT code. rev-vdW-DF2 made the structures and vibrations, from starts that learned potentials proposed, and r²SCAN+rVV10, optB88-vdW and RPBE are single points on those structures. optB88-vdW is close kin to rev-vdW-DF2, so their agreement shows little. RPBE has no dispersion, so it binds large fragments too weakly, to the slab and to each other. A star marks what is adsorbed. Energies are electronic, with no zero-point energy unless they say so. PET-MAD ran with D3 dispersion. The slab is Mo66, with its lowest 30 atoms held, in a cell of 1.11 nm² by 25 Å, with a dipole correction. Its k-mesh is 2×2 shifted for structures and 3×3 for energies, which are extrapolated from a Gaussian smearing of 0.2 eV. Each energy had a search for lower electronic states. rev-vdW-DF2's also tested for a magnet, and the other methods have spin only where it found one. In a bond or a structure the slab's atoms are marked (s) and the layer's (l), and z is from the slab's highest atom under the layer alone. Atoms count as bonded within 1.22 times the sum of their covalent radii plus 0.1 Å, and hollows of different stacking aren't told apart. Wavenumbers are with the slab held still, so by the reduced mass the stretch of a bond to one of its atoms is too low, by up to about half where that atom is much the lighter. The layer is held still too, so the stretch of a heavy atom's bond to one of its light atoms can be several times too low. The layer's copies are spectators, and whatever the equation names is added to them. Every structure has that same count, which stay whole on the slab but are arranged anew, and its energy is taken against the layer alone, as its own search arranged it, which needn't be the lowest way. What is added can squeeze the spectators into the rest of a small cell, which can cost more than on a wide face at this coverage. Only a metal atom that is added, bare or in a complex, may bond to spectators, and not if one of its ligands is their like. Any other bond to one counts as another species, and so as another step. Whether such a layer would form, or last at a process's temperature, isn't tested here.", "the_layer_alone_in_rev-vdW-DF2": {"copies_by_their_bonds": {"F to 2 Mo": 6}}, "known_errors": ["Against 9 binding energies of H, O and small molecules on Ru, Rh and Ir, derived from measurements, the mean absolute error was 0.33 eV (29% of the mean size) in rev-vdW-DF2, 0.49 (43%) in r²SCAN+rVV10, 0.33 (29%) in optB88-vdW and 0.29 (25%) in RPBE. In rev-vdW-DF2, all of them were too strong. RPBE's error is mostly that of NH₃ and two alkanes, which it binds too weakly or not at all. In rev-vdW-DF2, 7 differences between them of over 0.2 eV (0.61 on average) were 25% off, and 100% had the right sign. So rev-vdW-DF2 missed our pass mark (0.2 eV and 25%, with differences under 50% off and 85% right in sign). Trends between faces are barely tested. No measured case had a halogen, a precursor or a large ligand, or was on Mo or a compound.", "In all 26 whole reactions that were checked against tabulated enthalpies (of metal halides, carbonyls and RuO₄), all four methods put the way from the gaseous precursor to the film too far uphill, by a mean 1.6 to 1.9 eV a molecule (47% to 57% of the mean size). Their spread doesn't show this error, and how it's shared among the steps is unknown.", "That check is of clean faces. Among spectators only two values were checked, water's binding among O on Ru and CO's barrier to burning among O on Rh (with 0.44 of a layer, against the measured 0.5), and the mean absolute error was 0.18 eV (20% of the mean size) in rev-vdW-DF2, 0.33 (37%) in r²SCAN+rVV10, 0.18 (21%) in optB88-vdW and 0.27 (30%) in RPBE. These are too few for a pass.", "A lower arrangement may exist. A fragment that is no step's reactant has seldom had such a start.", "Of 161 random states and tops on covered faces, a search twice as long from another seed found one lower by over 0.1 eV for 29 (18%), by 1.12 eV at most, and only a higher one for 25. It found one for 1 of the 2 that had none.", "In 14 random cases with no spin in the narrower cells, VASP's r²SCAN+rVV10 gave the saddles' heights over their two ends within 0.008 eV of this program's on average (1.0% of their mean size), and 0.04 eV at worst."], "search": "The learned potential PET-MAD relaxed 68 starts, and then 32 changes to the lowest. Some were set aside, as it bonded to a spectator (14 starts). Another learned potential relaxed the lowest again. DFT relaxed 5 of the proposed structures.", "reaction": "Mo(solid) + HF(g) → MoF* + 0.5 H2(g)", "its_energy_eV": {"covered": {"rev-vdW-DF2": -0.49, "r²SCAN+rVV10": -0.5, "optB88-vdW": -0.62, "RPBE": -0.23, "range": "0.39 eV, 85% of their mean size (0.13 eV without RPBE)", "signs": "agree"}, "clean": {"rev-vdW-DF2": -1.18, "r²SCAN+rVV10": -1.25, "optB88-vdW": -1.29, "RPBE": -1.08}}, "rise_from_the_clean_face_eV": {"rev-vdW-DF2": 0.69, "r²SCAN+rVV10": 0.76, "optB88-vdW": 0.67, "RPBE": 0.84, "range": "0.17 eV, 23% of their mean size (0.09 eV without RPBE)", "signs": "agree"}, "in_rev-vdW-DF2": {"bonded": "Mo to 6 Mo", "bonded_on_the_clean_face": "Mo to 6 Mo", "bonds_to_the_slab_Å": {"Mo1–Mo(s)": [2.5, 2.56, 2.62, 2.98, 3.05, 3.07]}, "own_bonds_Å": {"Mo1–F2": 1.88}, "bader_charge_e": -0.12, "bader_charges_e": {"Mo1": 0.5, "F2": -0.62}, "work_function_eV": {"the_layer_alone": 5.57, "with_it": 5.81}, "wavenumbers_cm-1": "45 77 138 161 181 626", "to_the_nearest_spectators_Å": ["Mo1–F(l) 3.51", "Mo1–F(l) 3.83", "Mo1–F(l) 4.65"], "structure_Å": "Mo1 0.00 0.00 0.64; F2 0.00 0.50 2.46; Mo(s) -1.02 0.23 -1.69; Mo(s) 1.04 -1.70 -1.57; Mo(s) 2.00 0.76 -0.87; Mo(s) 0.03 2.64 -0.89; Mo(s) -2.93 -0.52 -0.09; Mo(s) -0.85 -2.27 0.03; F(l) 0.05 -3.39 1.54; F(l) -3.69 0.53 1.50; F(l) -2.68 -3.80 0.74"}, "run_times": ["a search for a fragment's layers with the learned potential PET-MAD (92 atoms): 2,393 s on 16 vCPUs (AMD EPYC).", "anneals by molecular dynamics, and relaxations with a learned potential, and not DFT (72 atoms): 98 s on one shared H100.", "relaxations with a learned potential, and not DFT, 2 runs (72 to 74 atoms): 1 to 2 s each on one shared H100.", "rev-vdW-DF2 relaxation of a slab in our DFT code, 10 runs (72 to 74 atoms): 80 to 389 s each on 16 vCPUs (AMD EPYC, Intel Xeon).", "rev-vdW-DF2 single point on a slab in our DFT code, with a search for lower electronic states, 3 runs (72 to 74 atoms): 87 to 425 s each on 16 vCPUs (AMD EPYC, Intel Xeon).", "a search for a fragment's poses with the learned potential PET-MAD (68 atoms): 213 s on 16 vCPUs (Intel Xeon).", "a search for a fragment's poses among spectators with the learned potential PET-MAD (74 atoms): 325 s on 16 vCPUs (Intel Xeon).", "r²SCAN+rVV10 single point on a slab in our DFT code, with a search for lower electronic states, 2 runs (72 to 74 atoms): 166 to 190 s each on 16 vCPUs (AMD EPYC).", "optB88-vdW single point on a slab in our DFT code, with a search for lower electronic states, 2 runs (72 to 74 atoms): 70 to 76 s each on 16 vCPUs (AMD EPYC, Intel Xeon).", "RPBE single point on a slab in our DFT code, with a search for lower electronic states, 2 runs (72 to 74 atoms): 50 to 58 s each on 16 vCPUs (AMD EPYC, Intel Xeon).", "rev-vdW-DF2 force constants of an adsorbate by finite differences in our DFT code (74 atoms): 211 s on 16 vCPUs (AMD EPYC)."]}